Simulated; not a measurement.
{"formula": "Ba3MgZn2", "space_group": "P4/mmm", "property": "optical response and colour of a metal", "method": {"name": "r²SCAN", "program": "dft", "known_error": "In our tests on 21 metals, its reflectance near 633 nm missed the measured one by 4 percentage points in the median, but by 19 to 28 in copper, TiN and AuAl₂, and in an earlier test by 38 in VN."}, "notes": ["The spectrum is that of independent particles, without local fields or spin–orbit coupling. The free electrons' damping isn't calculated, but taken as 0.1 eV. The transitions between bands are smeared by 0.1 eV, and their lifetimes, which would smooth peaks and dips, are left out.", "A reflectance is a flat surface's at normal incidence, and the colour is that of its mirror reflection in daylight. They and ε are means over polarisations. The film is free-standing and has that mean ε, and the sunlight is AM1.5G. The sphere is far smaller than the wavelength, and a value for a range is a mean over photon energy. The dip is the lowest clear local minimum from 390 to 750 nm, and its place is only rough.", "The lowest plasmon is taken as the first energy at which ε₁ rises through zero with an ε₂ under 2, or under 5 if that zero is sharp. The strongest peak of energy loss can lie far higher. Over 8 eV ε₁ often grazes zero, so the plasmon can be many eV wide, and another zero could have counted. Its energy hasn't been tested against measurement."], "structure": {"cell": {"a": 4.132, "c": 12.803}, "sites": [["Ba", "1a", 0, 0, 0], ["Ba", "2g", 0, 0, 0.3128], ["Mg", "1d", 0.5, 0.5, 0.5], ["Zn", "2h", 0.5, 0.5, 0.1614]], "relaxed_in": "r²SCAN", "starting_structure": "a calculated one from the Alexandria database"}, "values": {"unscreened_plasma_energy_of_free_electrons_eV": 4.04, "least_unscreened_plasma_energy_over_polarisations_eV": 3.86, "polarisation_of_plasmon_and_onset": "none, as they are those of the mean ε", "lowest_plasmon_eV": 8.12, "interband_onset_eV": null, "reflectance_percent": {"450 nm": 59, "550 nm": 58, "633 nm": 53, "650 nm": 52}, "permittivity_at_633_nm": {"ε1": -3.3, "ε2": 14}, "dip_in_reflectance": {"wavelength_nm": 670, "reflectance_percent": 51}, "interband_ε2": {"0.5 eV": 43, "0.75 eV": 33, "1 eV": 23, "1.25 eV": 14, "1.5 eV": 11, "2 eV": 13, "3 eV": 4.8, "5 eV": 2.5}, "plasmonic_quality_−ε1/ε2_at_633_nm": 0.24, "colour_CIELAB": {"L*": 81, "a*": -5, "b*": 0, "C*": 5}, "sunlight_absorbed_by_an_opaque_piece_percent": 38, "daylight_through_a_10_nm_film_percent": 35, "width_of_hyperbolic_range_eV": 0.0, "absorption_of_a_small_sphere_in_water_um2_per_um3": {"400 to 700 nm": 34, "700 to 1350 nm": 9.1}, "mean_interband_ε2_from_800_to_2500_nm": 23}, "ground_state": {"method": "r²SCAN", "program": "dft", "energy_above_hull_meV_per_atom": 37, "magnetic_order": "none"}, "notes_on_the_results": {"notes": ["The free electrons' plasma energy is 4.04 eV (4.1 across c and 3.9 along c). With the transitions between bands, the lowest plasmon lies at 8.12 eV, where the mean ε₁ rises through zero and ε₂, with the free electrons' part, is 0.60.", "Up to 8 eV, the mean ε₂ of the transitions between bands has local peaks of 13 at 2.0 eV and 5.5 at 4.0 eV. It is already over 1 at 0.3 eV, the lowest energy that is looked at, so no onset is given. A clear window, in which it stays under 1 just above the plasmon, is looked for only where the plasmon lies under 5 eV.", "Between 0.5 and 5 eV, a small sphere of it in water absorbs with its most prominent peak at 3.36 eV, where its cross-section for each volume is 90 μm² per μm³ and ε is −2.4 + 2.6i. By 5 eV that cross-section has risen further, to 154. The sphere's plasmon needs ε₁ near −3.5 and a small ε₂.", "From 3.59 eV to 3.78 eV, ε₁ is negative for one polarisation and positive for another. But to count as hyperbolic it has to be larger in size than ε₂ in both, and no such range is 0.05 eV wide. Within that stretch it comes nearest at 3.68 eV, where ε is −0.63 + 4.6i across c and 0.36 + 4.2i along c."]}, "run_times": {"this_property": ["r²SCAN single point with independent-particle optics (6 atoms, 288 k-points, 107 bands, k·p interpolation between the k-points): 59 s on 4 vCPUs (AMD EPYC)."]}}